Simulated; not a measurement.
{"formula": "CsIn2TiCl6", "space_group": "C2/m", "property": "magnetic ground state among collinear orders", "method": {"name": "r²SCAN+U+rVV10 (U = 1.4 eV on Ti)", "program": "dft", "known_error": "On oxides and halides with a U in our tests, it told rightly whether a magnet has a net moment or is an antiferromagnet in 158 of 184, missed measured ordered moments by 0.3 μB on average, and gave an order to 10 of 11 that really have none. Its competing phases and elements may have used any of our builds. Put on one zero, their energies agreed within 0.13 meV per atom in nine of ten, but about one magnetic run in fifty ended in another state."}, "notes": ["The moments are spins alone, and a site's is that within a sphere whose radius is about 0.4 of its atom's shortest bond.", "In our tests on five chlorides and bromides, the gap in r²SCAN with a U was up to 1.5 eV too narrow.", "A U can give moments to a compound with one d electron that really has none, as it does the metal SrVO₃, and VO₂, whose ions really pair.", "With a U, an order of the d orbitals can distort a crystal far more than it really does."], "caution": "Some of these results are doubtful; see the notes after them.", "values": {"magnetic_order": "antiferromagnetic", "kind_of_order_is_decided_in_this_method": true, "net_moment_μB_per_formula_unit": 0.0, "site_moments_μB": {"Ti": [0.82, -0.82]}, "list_of_orders": [{"order": "the ground state's order (spins opposed in half of the Ti–Ti pairs at 6.87 Å and none at 8.24 Å)", "energy_meV_per_magnetic_atom": -0.6}, {"order": "spins opposed in half of the Ti–Ti pairs at 6.87 Å and all at 8.24 Å", "energy_meV_per_magnetic_atom": -0.6}, {"order": "spins opposed in all of the Ti–Ti pairs at 6.87 Å and all at 8.24 Å", "energy_meV_per_magnetic_atom": -0.2}, {"order": "spins opposed in all of the Ti–Ti pairs at 6.87 Å and none at 8.24 Å", "energy_meV_per_magnetic_atom": -0.2}, {"order": "parallel spins", "energy_meV_per_magnetic_atom": 0}]}, "structure": {"cell": {"a": 11.811, "b": 7.018, "c": 8.238, "beta": 112.71}, "sites": [["Cs", "2a", 0, 0, 0], ["In", "4i", 0.2101, 0, 0.679], ["Ti", "2d", 0, 0.5, 0.5], ["Cl", "4i", 0.323, 0, 0.2315], ["Cl", "8j", 0.0929, 0.2541, 0.3779]], "relaxed_in": "r²SCAN+U+rVV10 (U = 1.4 eV on Ti)", "starting_structure": "a calculated one from the Alexandria database"}, "ground_state": {"method": "r²SCAN+U+rVV10", "program": "dft", "energy_above_hull_meV_per_atom": 45}, "notes_on_the_results": {"notes": ["By their coarse meshes of k-points, the list's energies can be several meV off.", "The lowest orders that were compared lie within 1 meV per magnetic atom of each other, so in this method the crystal would order only below about 10 K, if at all, unless other pairs of spins couple more strongly.", "The crystal's relaxation began in space group R3 with 10 atoms in the primitive cell, and didn't keep that symmetry, though it ended within 0.03 Å of some that it had lacked.", "Spins are opposed in half of the Ti–Ti pairs at 6.87 Å and in all at 7.02 Å. The spins form alternating (1 −1 0) layers, 5.9 Å apart. With its spins parallel, the net moment is 1.00 μB per formula unit, which counts the spin outside the spheres too.", "This is the lowest state found from 11 collinear starts. The list's distances and energies, per Ti, are from rougher runs with fewer k-points, on the structure relaxed from parallel spins. With the two compared states relaxed and with the full k-points, this state lies 0.6 meV per Ti below parallel spins. The list leaves out further states, from +0.1 up.", "The electrons with a U may settle in several states, and this is the lowest that a search found in this cell. The orbitals with a U have less symmetry than the starting structure, and the atoms were free to follow. A run that starts from free atoms' orbitals, with high parallel spins, ends instead in a metal. That lies 39 meV per atom above the lowest state that a search of the orbitals finds, with both on a starting guess that a learned potential had relaxed and DFT hadn't."]}}